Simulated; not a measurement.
{"formula": "TlMn3I8", "space_group": "R-3m", "property": "magnetic ordering temperature, exchange couplings and magnons", "method": {"name": "r²SCAN linear response, with a classical Monte Carlo", "program": "The DFT code and UppASD 6.0.2"}, "notes": ["These values belong to the calculated collinear order, which may well not be the real one, and another order would have others.", "The spins are turned slightly, with all the electrons free to relax, and the energy is mapped on E = −Σ J e·e over pairs of unit vectors, so a positive J favours parallel spins.", "The response leaves out the U with which the crystal was relaxed.", "The model leaves out anisotropy, which can hold a collinear order against a small gain.", "The Curie–Weiss temperature is much rougher than an ordering temperature, and can have the wrong sign where couplings compete.", "A coupling's neighbours are the number of such pairs that an atom of its first site has, on average.", "An element's sites are numbered as they come in the structure.", "The values leave out spin–orbit coupling.", "The remaining notes are on the crystal's structure and ground state.", "r²SCAN+U+rVV10 can choose the wrong magnetic order, or give one to a crystal that really has none."], "caution": "Some of these results are doubtful; see the notes after them.", "values": {"curie_temperature_K": null, "mean_field_temperature_K": null, "curie_weiss_temperature_K": 5.6, "model_keeps_the_order": false, "magnon_bandwidth_meV": null, "mean_spins_with_what_they_induce_μB": {"Mn": 4.87}, "chief_couplings": [{"pair": "Mn–Mn", "distance_Å": 4.17, "neighbours": 4, "J_meV": 0.22}, {"pair": "Mn–Mn", "distance_Å": 7.23, "neighbours": 4, "J_meV": 0.19}, {"pair": "Mn–Mn", "distance_Å": 7.56, "neighbours": 4, "J_meV": 0.77}, {"pair": "Mn–Mn", "distance_Å": 8.34, "neighbours": 4, "J_meV": -0.46}, {"pair": "Mn–Mn", "distance_Å": 8.34, "neighbours": 2, "J_meV": -0.27}, {"pair": "Mn–Mn", "distance_Å": 8.63, "neighbours": 2, "J_meV": 0.56}, {"pair": "Mn–Mn", "distance_Å": 8.63, "neighbours": 4, "J_meV": -0.27}, {"pair": "Mn–Mn", "distance_Å": 9.59, "neighbours": 8, "J_meV": 0.06}, {"pair": "Mn–Mn", "distance_Å": 12.01, "neighbours": 2, "J_meV": -0.15}, {"pair": "Mn–Mn", "distance_Å": 12.01, "neighbours": 4, "J_meV": 0.02}]}, "structure": {"cell": {"a": 8.344, "c": 21.498}, "sites": [["Tl", "3a", 0, 0, 0], ["Mn", "9d", 0.5, 0, 0.5], ["I", "6c", 0, 0, 0.2451], ["I", "18h", 0.1698, 0.8302, 0.0915]], "relaxed_in": "r²SCAN+U+rVV10 (U = 1.7 eV on Mn)", "starting_structure": "a calculated one from the Alexandria database"}, "ground_state": {"method": "r²SCAN+U+rVV10", "program": "dft", "energy_above_hull_meV_per_atom": 40, "magnetic_order": "ferromagnetic", "kind_of_order_is_decided_in_this_method": false}, "notes_on_the_results": {"notes": ["An oxide or a halide without a gap is often a false metal, whose couplings can be far from the real crystal's.", "In this calculation it is a metal. The moment on I1 (0.18 μB) counts as induced, and not as a spin. Induced moments are by Hirshfeld's partitioning.", "All of one atom's couplings add up to: Mn +1.45 meV. The model fades them out between 12 and 24 Å, and each sum is of the faded ones, though the chief couplings are given whole. Couplings that aren't listed change these sums markedly.", "Cooled in UppASD, the model ends in a spiral with a period of about 17 Å, 1.2 meV per spin below this order. That gain is 62.0% of the cooled state's energy. In that state the Mn–Mn pairs at 8.34 Å that are parallel in this order have a mean cosine of −0.23, and the Mn–Mn pairs at 8.63 Å that are parallel in this order have a mean cosine of +0.30.", "In a classical Monte Carlo (UppASD) the cooled state orders at 6.4 K, against 15 K in mean field. Since that state isn't the collinear order that was calculated, neither of its temperatures is given as a value. Couplings from small turns may not hold so far from the calculated order, so they suggest only that turning some spins would lower it.", "The response is on a k-mesh of 216 points, with a smearing of 0.1 eV.", "A metal's distant couplings converge slowly. In our test on 142 metals of up to 16 atoms, by the force theorem, a k-mesh 1.5 times as fine, with the couplings faded out by 36 Å, changed the mean-field temperature by a median 1%. It changed those stiffnesses and magnon speeds that we would give as values by a median 3%, and one in ten by over 14%, and it reversed the order's stability against small turns in 9 of the metals.", "The remaining notes are on the crystal's structure and ground state.", "The magnetic order is undecided, since the lowest states are too close to rank with confidence.", "The ground state's Fermi level lies about 0.4 eV below a gap of about 2.1 eV, with 1 hole between them for every 12 atoms.", "The crystal comes out as a metal with its U, which suits insulators: a U favours moments, and an order of charges or orbitals that would open a gap can be missed."]}, "run_times": {"this_property": ["r²SCAN single point (12 atoms, 50 k-points, spin-polarised, light settings): 17 s on 4 vCPUs (AMD EPYC).", "r²SCAN single point with exchange couplings (12 atoms, 6×6×6 k-mesh, spin-polarised): 6.0 min on 16 vCPUs (Intel Xeon).", "UppASD, classical Heisenberg Monte Carlo temperature scan with the model's ground state (3 spins and 579 couplings per cell, supercells of some thousands of spins): 5.5 min on 2 vCPUs (Intel Xeon).", "Together these used 1.8 vCPU-hours."]}}